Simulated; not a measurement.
{"formula": "LiInTe2", "space_group": "I-42d", "property": "relaxed structure and ground state", "method": {"name": "r²SCAN+rVV10", "program": "dft", "spin_orbit_shift_from": {"band gap": "r²SCAN+rVV10+SOC", "formation energy": "r²SCAN+rVV10+SOC"}, "in_general": "The crystal is relaxed with density functional theory in a plane-wave PAW code, using r²SCAN+rVV10, with spin. That is r²SCAN, a meta-GGA functional, with the nonlocal rVV10 term for dispersion forces. DFT starts from a learned potential's guess (PET-MAD or PET-OMat) where that lies near the starting structure, and from the starting structure too where the guess goes far. A few collinear magnetic orders are tried wherever a moment survives, and the relaxation keeps the starting symmetry unless such an order lowers it. All this is at 0 K, for perfectly ordered crystals, without zero-point energy, spin–orbit coupling or a Hubbard U."}, "values": {"volume_Å3_per_atom": 32.66, "density_g_per_cm3": 4.79, "formation_energy_eV_per_atom": -0.746, "cohesive_energy_eV_per_atom": 3.07, "band_gap_eV": 1.93, "least_direct_gap_eV": 1.93, "formation_energy_with_spin_orbit_eV_per_atom": -0.741, "band_gap_with_spin_orbit_eV": 1.68, "magnetic_order": "none"}, "structure": {"cell": {"a": 6.441, "c": 12.598}, "sites": [["Li", "4a", 0, 0, 0], ["In", "4b", 0, 0, 0.5], ["Te", "8d", 0.2422, 0.25, 0.125]], "relaxed_in": "r²SCAN+rVV10", "starting_structure": "a calculated one from the Materials Project", "before_relaxation": {"space_group": "I-42d", "cell": {"a": 6.487, "c": 12.648}, "sites": [["Li", "4a", 0, 0, 0], ["In", "4b", 0, 0, 0.5], ["Te", "8d", 0.2435, 0.25, 0.125]]}}, "notes_on_the_results": {"notes": ["Relaxed LiInTe₂: space group I-42d, 8 atoms in the primitive cell, 32.66 Å³ per atom, 4.79 g/cm³", "Neighbours: Li has 4 Te at 2.74 Å [LiTe₄ tetrahedron]. In has 4 Te at 2.80 Å [InTe₄ tetrahedron]. Te has 2 Li at 2.74 Å and 2 In at 2.80 Å.", "Formation energy: −0.746 eV per atom, from bcc Li (space group Im-3m), fcc In (space group Fm-3m) and trigonal Te (space group P3_121).", "Magnetism: no moments survive from a start with parallel spins.", "Band gap (r²SCAN+rVV10): 1.93 eV, direct, at Γ.", "Band gap in r²SCAN+rVV10, with spin–orbit coupling: 1.68 eV, against 1.93 eV without it. With it the gap is direct, or nearly so.", "In r²SCAN+rVV10 the coupling raises the formation energy by 0.005 eV per atom, to −0.741."]}, "run_times": {"this_calculation": ["r²SCAN+rVV10 single point, 3 runs (8 atoms): from 4 s (3×3×3 k-mesh) to 11 s (147 k-points) on 4 vCPUs, summing to 23 s.", "r²SCAN+rVV10 relaxation (8 atoms, 32 k-points, 6 steps): 15 s on 4 vCPUs (Intel Xeon 6975P-C).", "r²SCAN+rVV10 single point with band energies, 2 runs (8 atoms, 32 k-points): 9 s (bands at 39 k-points) and 13 s (bands at 3 k-points) on 4 vCPUs.", "r²SCAN+rVV10+SOC single point with band energies, 2 runs (8 atoms, 3×3×3 k-mesh): 12 s (bands at 8 k-points) and 21 s (with a search for the band edges over many further k-points) on 4 vCPUs (Intel Xeon 6975P-C).", "Together these used 6.2 vCPU-minutes."]}}